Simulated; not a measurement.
{"formula": "Ca8Zn4Ge5Si3O28", "space_group": "P1", "property": "relaxed structure and formation energy", "method": {"name": "r²SCAN", "program": "dft", "known_error": "On oxides and halides in our tests, it missed measured formation enthalpies by 0.07 eV per atom and volumes by 1% on average. Its competing phases and elements may have used any of our builds. Put on one zero, their energies agreed within 0.13 meV per atom in nine of ten, but about one magnetic run in fifty ended in another state."}, "notes": ["A learned potential took the relaxation's first steps, and DFT finished it. No distortion of lower symmetry was looked for, except any that an order of spins or orbitals brings, so the crystal may be unstable against one.", "The hull is built from a list of measured and predicted phases of these elements, in the same method. Most of those were relaxed by a learned potential and then loosely by DFT, which in a few left the potential's cell as it was.", "A label such as Ca1 counts that element's sites, in the structure's order.", "Our list of phases has no other structure of this formula, so none was compared.", "The relaxed crystal is itself among the listed phases, one from the Materials Project.", "The gap in r²SCAN is typically 20 to 30% too narrow, by our tests."], "values": {"formation_energy_eV_per_atom": -2.615, "energy_above_hull_meV_per_atom": 3, "cohesive_energy_eV_per_atom": 5.44, "band_gap_eV": 4.1, "gap_is_direct": false, "least_direct_gap_eV": 4.16, "density_g_per_cm3": 3.98, "volume_Å3_per_atom": 12.83, "magnetic_order": "none", "dimensions_of_bonding": 3, "is_polar": true, "nearest_neighbours_Å": {"Si–O": 1.6, "Ge–O": 1.72, "Zn–O": 1.89, "Ca–O": 2.29}, "neighbours": {"Ca1, Ca2, Ca5 and Ca6": "7 O (6 at 2.29 to 2.55 and 1 at 3.04 to 3.10 Å) [more O from 3.26 Å]", "Ca3 and Ca7": "8 O (6 at 2.38 to 2.57 and 2 at 2.86 to 3.04 Å) [more O from 3.61 Å]", "Ca4": "8 O at 2.39 to 3.11 Å, 1 Si at 3.08 Å and 1 Zn at 3.12 Å [2 more O at 3.62 to 3.65 Å]", "Ca8": "8 O (6 at 2.38 to 2.53 and 2 at 2.84 to 3.09 Å) and 1 Zn at 3.08 Å [1 more O at 3.58 Å]", "Zn1, Zn2, Zn3 and Zn4": "4 O at 1.89 to 2.01 Å [ZnO₄, with angles of 92 to 128°]", "Ge1, Ge2, Ge3, Ge4 and Ge5": "4 O at 1.72 to 1.80 Å [GeO₄ tetrahedron, angles 100 to 123°]", "Si1, Si2 and Si3": "4 O at 1.60 to 1.67 Å [SiO₄ tetrahedron, angles 102 to 119°]", "O1, O15 and O18": "1 Si at 1.60 to 1.61 Å and 3 Ca (2 at 2.38 to 2.55 and 1 at 3.04 to 3.11 Å)", "O2, O3, O6, O16 and O17": "1 Ge at 1.75 to 1.76 Å, 1 Zn at 1.99 to 2.01 Å (Ge–O–Zn 104 to 106°) and 2 Ca at 2.36 to 2.57 Å", "O4": "1 Ge at 1.72 Å and 3 Ca (1 at 2.38, 1 at 2.53 and 1 at 2.96 Å)", "O5, O8, O11, O22 and O26": "1 Ge at 1.74 to 1.75 Å, 1 Zn at 1.89 to 1.92 Å (Ge–O–Zn 119 to 122°) and 2 Ca (1 at 2.29 to 2.42 and 1 at 2.82 to 3.10 Å)", "O7, O12 and O21": "1 Si at 1.67 Å, 1 Ge at 1.79 to 1.80 Å (Si–O–Ge 123°) and 1 Ca at 2.40 to 2.41 Å", "O9, O10, O23 and O24": "1 Ge at 1.74 to 1.75 Å and 3 Ca at 2.40 to 2.47 Å", "O13, O20 and O27": "1 Si at 1.64 Å, 1 Zn at 1.98 to 1.99 Å (Si–O–Zn 106 to 107°) and 2 Ca at 2.37 to 2.43 Å", "O14, O19 and O28": "1 Si at 1.63 Å, 1 Zn at 1.91 to 1.92 Å (Si–O–Zn 129 to 131°) and 2 Ca (1 at 2.42 to 2.45 and 1 at 2.84 to 2.89 Å)", "O25": "2 Ge at 1.79 Å (118° apart) and 1 Ca at 2.40 Å"}, "shortest_distances_of_other_pairs_Å": {"Zn–Si": 2.91, "Zn–Ge": 2.95, "Ge–Si": 3.04, "Ge–Ge": 3.07, "Ca–Si": 3.07, "Ca–Ge": 3.12, "Ca–Ca": 3.48}, "lowest_mixture_of_other_formulas": [{"formula": "CaGeO3", "space_group": "I4_1/a", "share_of_atoms": 0.521, "formation_energy_eV_per_atom": -2.536, "structure_is_from": "the Materials Project"}, {"formula": "CaSiO3", "space_group": "P-1", "share_of_atoms": 0.312, "formation_energy_eV_per_atom": -3.277, "structure_is_from": "the Materials Project"}, {"formula": "ZnO", "space_group": "P6_3mc", "share_of_atoms": 0.167, "formation_energy_eV_per_atom": -1.636, "structure_is_from": "the Materials Project"}], "energy_above_that_mixture_meV_per_atom": 3}, "structure": {"cell": {"a": 7.921, "b": 9.027, "c": 9.399, "alpha": 66.4, "beta": 89.84, "gamma": 89.97}, "sites": [["Ca", "1a", 0, 0, 0], ["Ca", "1a", 0.0653, 0.5051, 0.4974], ["Ca", "1a", 0.2044, 0.2515, 0.2708], ["Ca", "1a", 0.3651, 0.6603, 0.6778], ["Ca", "1a", 0.5008, 0.412, 0.4417], ["Ca", "1a", 0.563, 0.9114, 0.9435], ["Ca", "1a", 0.7046, 0.1603, 0.1765], ["Ca", "1a", 0.8627, 0.7597, 0.7625], ["Zn", "1a", 0.1929, 0.6291, 0.0848], ["Zn", "1a", 0.3778, 0.2851, 0.8585], ["Zn", "1a", 0.691, 0.7867, 0.3605], ["Zn", "1a", 0.8748, 0.1296, 0.583], ["Ge", "1a", 0.0515, 0.4291, 0.8937], ["Ge", "1a", 0.2372, 0.0844, 0.6784], ["Ge", "1a", 0.3288, 0.8311, 0.2661], ["Ge", "1a", 0.7358, 0.3308, 0.7631], ["Ge", "1a", 0.8269, 0.585, 0.1777], ["Si", "1a", 0.0114, 0.9291, 0.3894], ["Si", "1a", 0.5119, 0.4848, 0.0534], ["Si", "1a", 0.5533, 0.9861, 0.5533], ["O", "1a", 0.006, 0.7608, 0.5389], ["O", "1a", 0.0242, 0.498, 0.2444], ["O", "1a", 0.0396, -0.0012, 0.7461], ["O", "1a", 0.0522, 0.2486, 0.0543], ["O", "1a", 0.1089, 0.6139, 0.8999], ["O", "1a", 0.186, 0.4244, 0.7469], ["O", "1a", 0.2071, 0.9703, 0.3172], ["O", "1a", 0.2221, 0.8268, 0.1057], ["O", "1a", 0.2365, 0.2686, 0.5171], ["O", "1a", 0.3308, 0.6459, 0.4257], ["O", "1a", 0.3419, 0.0867, 0.8407], ["O", "1a", 0.359, 0.9439, 0.6286], ["O", "1a", 0.3852, 0.4878, 0.1904], ["O", "1a", 0.4619, 0.3184, 0.0346], ["O", "1a", 0.5076, 0.6532, 0.9041], ["O", "1a", 0.5258, 0.9175, 0.1968], ["O", "1a", 0.5389, 0.4144, 0.6922], ["O", "1a", 0.5571, 0.1529, 0.402], ["O", "1a", 0.6045, 0.8185, 0.5371], ["O", "1a", 0.6785, 0.9923, 0.6893], ["O", "1a", 0.7057, 0.4432, 0.1295], ["O", "1a", 0.7221, 0.5887, 0.3398], ["O", "1a", 0.7362, 0.1464, 0.9244], ["O", "1a", 0.8272, 0.7696, 0.017], ["O", "1a", 0.8439, 0.478, 0.8127], ["O", "1a", 0.8481, 0.3272, 0.6046], ["O", "1a", 0.8862, 0.9247, 0.2529], ["O", "1a", 0.9611, 0.0956, 0.408]], "relaxed_in": "r²SCAN", "before_relaxation": {"source": "a calculated one from the Materials Project", "space_group": "P1", "cell": {"a": 8.024, "b": 9.208, "c": 9.498, "alpha": 66.23, "beta": 89.9, "gamma": 89.95}, "sites": [["Ca", "1a", 0, 0, 0], ["Ca", "1a", 0.0664, 0.502, 0.4981], ["Ca", "1a", 0.2166, 0.2473, 0.2695], ["Ca", "1a", 0.3523, 0.6723, 0.6713], ["Ca", "1a", 0.4997, 0.4186, 0.4398], ["Ca", "1a", 0.5662, 0.9181, 0.9399], ["Ca", "1a", 0.7153, 0.1705, 0.1728], ["Ca", "1a", 0.8502, 0.7507, 0.766], ["Zn", "1a", 0.189, 0.6293, 0.0859], ["Zn", "1a", 0.3818, 0.2902, 0.8555], ["Zn", "1a", 0.6874, 0.7914, 0.3556], ["Zn", "1a", 0.8793, 0.1283, 0.5835], ["Ge", "1a", 0.0538, 0.4278, 0.8944], ["Ge", "1a", 0.2407, 0.0895, 0.677], ["Ge", "1a", 0.326, 0.8307, 0.2624], ["Ge", "1a", 0.7383, 0.3297, 0.7608], ["Ge", "1a", 0.8256, 0.5897, 0.177], ["Si", "1a", 0.0129, 0.9297, 0.3913], ["Si", "1a", 0.5132, 0.4903, 0.0477], ["Si", "1a", 0.5536, 0.9902, 0.5479], ["O", "1a", 0.0111, 0.7644, 0.5426], ["O", "1a", 0.0219, 0.504, 0.2474], ["O", "1a", 0.0443, 0.0049, 0.7478], ["O", "1a", 0.0545, 0.2486, 0.0556], ["O", "1a", 0.1023, 0.6117, 0.9024], ["O", "1a", 0.1896, 0.4291, 0.7457], ["O", "1a", 0.2067, 0.9699, 0.3145], ["O", "1a", 0.2183, 0.8286, 0.1014], ["O", "1a", 0.2397, 0.2727, 0.5148], ["O", "1a", 0.3271, 0.6471, 0.4236], ["O", "1a", 0.3485, 0.0915, 0.8382], ["O", "1a", 0.3601, 0.9499, 0.6251], ["O", "1a", 0.3853, 0.4914, 0.1849], ["O", "1a", 0.4669, 0.3222, 0.0327], ["O", "1a", 0.5113, 0.6556, 0.8967], ["O", "1a", 0.5223, 0.9156, 0.1913], ["O", "1a", 0.5428, 0.4151, 0.6899], ["O", "1a", 0.5554, 0.1556, 0.3965], ["O", "1a", 0.599, 0.8222, 0.5327], ["O", "1a", 0.6813, 0.992, 0.6846], ["O", "1a", 0.7069, 0.4495, 0.1251], ["O", "1a", 0.718, 0.592, 0.3383], ["O", "1a", 0.7399, 0.147, 0.924], ["O", "1a", 0.8264, 0.773, 0.0153], ["O", "1a", 0.8475, 0.4755, 0.8098], ["O", "1a", 0.849, 0.3274, 0.6009], ["O", "1a", 0.8849, 0.9277, 0.2549], ["O", "1a", 0.9675, 0.0976, 0.4067]]}}, "notes_on_the_results": {"notes": ["Through its 7 to 8 O, each Ca shares a face with 1 Ca, edges with 3 Ca, 0 to 1 Zn, 0 to 1 Ge and 0 to 2 Si, and corners with 1 Ca, 2 to 4 Zn, 3 to 4 Ge and 1 to 2 Si. Through their 4 O, Zn1 and Zn2 each share an edge with 1 Ca, and corners with 6 Ca, 3 Ge and 1 Si. Through their 4 O, Zn3 and Zn4 each share an edge with 1 Ca, and corners with 6 Ca, 2 Ge and 2 Si. Through its 4 O, Ge1 shares edges with 2 Ca, and corners with 4 Ca, 2 Zn and 1 Ge (Ge–O–Ge 118°). Through their 4 O, Ge2, Ge3 and Ge5 each share an edge with 1 Ca, and corners with 6 Ca, 2 Zn and 1 Si. Through its 4 O, Ge4 shares an edge with 1 Ca, and corners with 6 Ca, 2 Zn and 1 Ge (Ge–O–Ge 118°). Through its 4 O, each Si shares edges with 2 Ca, and corners with 4 Ca, 2 Zn and 1 Ge.", "The formation energy is relative to fcc Ca, hcp Zn, diamond Ge, diamond Si and O₂ molecules.", "No moments survive from a start with parallel spins.", "The band gap is indirect, from the zone-boundary point k = (0, 0.5, 0.5) to Γ. The least direct gap lies at Γ. Here k is in the reciprocal axes of the conventional cell."]}, "run_times": {"relaxation_and_ground_state": ["The learned potential PET-MAD, first guess at the structure, which DFT may not use (48 atoms): 31 s on 4 vCPUs (AMD EPYC).", "r²SCAN single point, 2 runs (48 atoms): 38 s (3×3×3 k-mesh, spin-polarised) and 45 s (64 k-points) on 16 vCPUs (AMD EPYC).", "r²SCAN relaxation (48 atoms, 3×3×3 k-mesh, 5 steps): 42 s on 16 vCPUs (AMD EPYC).", "r²SCAN single point with band energies, 2 runs (48 atoms, 3×3×3 k-mesh): 29 s (bands at 14 k-points) and 82 s (bands at 76 k-points) on 16 vCPUs (AMD EPYC).", "Together these used 65 vCPU-minutes."]}}